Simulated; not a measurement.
{"formula": "NbN", "space_group": "Fm-3m", "property": "relaxed structure and ground state", "method": {"name": "PBE0", "program": "dft", "in_general": "The crystal is relaxed with density functional theory in a plane-wave PAW code, using PBE0, a hybrid functional with a quarter of exact exchange, with spin. DFT starts from a learned potential's guess (PET-MAD or PET-OMat) where that lies near the starting structure, and from the starting structure too where the guess goes far. A few collinear magnetic orders are tried wherever a moment survives, and the relaxation keeps the starting symmetry unless such an order lowers it. All this is at 0 K, for perfectly ordered crystals, without zero-point energy, spin–orbit coupling, a Hubbard U or long-range dispersion forces. Here r²SCAN relaxes each crystal first and searches its magnetic orders. PBE0 then relaxes it again on a coarser k-mesh, and its energy is corrected to the usual mesh by the change that r²SCAN shows between the two. In HSE06, where we tested it, that leaves an error of about 2 meV per atom in an insulator, and up to 20 in a metal. Where both functionals give a crystal no moments and a gap of over 0.15 eV, and r²SCAN shows that the coarser mesh displaces its structure, that is corrected in the same way."}, "notes": ["PBE0 began from r²SCAN's result, and ran on a coarser k-mesh. Its energy is corrected to the usual mesh by the change that r²SCAN shows between the two, which in a metal leaves it uncertain by 5 to 20 meV per atom."], "structure": {"cell": {"a": 4.38}, "sites": [["Nb", "4a", 0, 0, 0], ["N", "4b", 0.5, 0.5, 0.5]], "relaxed_in": "PBE0", "starting_structure": "a measured one from the Crystallography Open Database", "before_relaxation": {"space_group": "Fm-3m", "cell": {"a": 4.382}, "sites": [["Nb", "4a", 0, 0, 0], ["N", "4b", 0.5, 0.5, 0.5]]}}, "values": {"volume_Å3_per_atom": 10.5, "density_g_per_cm3": 8.45, "formation_energy_eV_per_atom": -1.019, "band_gap_eV": 0.0, "magnetic_order": "none"}, "measured": ["Measured at an unlisted temperature: a = 4.382 Å (Yen et al., Journal of Applied Physics 38, 2268, 1967; COD 1539407). The relaxed volume is 0.1% smaller."], "notes_on_the_results": {"notes": ["Relaxed NbN: space group Fm-3m, 2 atoms in the primitive cell, 10.50 Å³ per atom, 8.45 g/cm³", "Neighbours: Nb has 6 N at 2.19 Å and 12 Nb at 3.10 Å [NbN₆ octahedron]. N has 6 Nb at 2.19 Å.", "Formation energy: −1.019 eV per atom, from bcc Nb (space group Im-3m) and N₂ molecules.", "Magnetism: no moments. No lower state with moments came from a search in r²SCAN, or from a start with high spins in PBE0. PBE0 wasn't started with opposed spins, with which it often opens a gap in a salt whose d levels are partly filled. So such a state may lie lower.", "r²SCAN had relaxed the crystal to 10.73 Å³ per atom.", "Band gap (PBE0): none, so it is a metal."]}, "run_times": {"this_calculation": ["r²SCAN single point, 6 runs (2 atoms): from 1 s (2,000 k-points) to 5 s (432 k-points, spin-polarised) on 4 vCPUs, summing to 17 s.", "r²SCAN relaxation, 3 runs (2 atoms, 4 steps): from 8 s (21×21×21 k-mesh) to 12 s (16×16×16 k-mesh, spin-polarised) on 4 vCPUs (AMD EPYC), summing to 30 s.", "r²SCAN+U single point, 22 runs: from 2 s (2 atoms, 432 k-points, spin-polarised) to 4.8 min (4 atoms, 1,372 k-points, spin-polarised, light settings) on 4 vCPUs (Intel Xeon), summing to 13 min.", "r²SCAN+U search for the lowest filling of the orbitals, 2 runs (spin-polarised, light settings): 4 s (2 atoms, 5×5×5 k-mesh) and 12 s (4 atoms, 64 k-points) on 4 vCPUs (Intel Xeon).", "PBE0 single point, 4 runs (2 atoms, 2,000 k-points): from 25 s to 44 s (spin-polarised) on 16 vCPUs, summing to 2.2 min.", "PBEsol+U single point (2 atoms, 5×5×5 k-mesh, spin-polarised): 1 s on 4 vCPUs (AMD EPYC).", "PBE0 relaxation (2 atoms, 2,000 k-points, 5 steps): 59 s on 16 vCPUs (AMD EPYC).", "Together these used 1.8 vCPU-hours."]}}